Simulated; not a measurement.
{"fragment": "H", "formula": "H", "covered_by": "Me-amd*, 4 in the cell, or 2.7 a nm²", "abbreviations": {"Me-amd": "N,N'-dimethylacetamidinate, C4H9N2"}, "face": "CoSi₂(111)", "about": "Part of a network of reactions for the thermal atomic layer deposition of CoSi2 on itself. The slab was cut from the crystal at rev-vdW-DF2's lattice (a = 5.349 Å), and is 10.7 Å thick, with its lowest 50% of atoms held and Si outermost. In rev-vdW-DF2 it had the lowest surface energy of 18 endings of 9 low-index faces that aren't polar, each in its smallest cell, at chemical potentials midway between those of the film's equilibria with its two neighbouring solids. In rev-vdW-DF2's tests of this slab with Cl, CO and an adatom, a finer k-mesh than the energies' moved an energy of adsorption by up to 0.02 eV (1.6%), a wider cell (where the site was the same) by 0.01 eV (1.2%), and more held layers by 0.09 eV (7.5%), where the percentages are of those energies' mean size.", "method": "Plane-wave PAW DFT in our DFT code. rev-vdW-DF2 made the structures and vibrations, from starts that learned potentials proposed, and r²SCAN+rVV10, optB88-vdW and RPBE are single points on those structures. optB88-vdW is close kin to rev-vdW-DF2, so their agreement shows little. RPBE has no dispersion, so it binds large fragments too weakly, to the slab and to each other. A star marks what is adsorbed. Energies are electronic, with no zero-point energy unless they say so. PET-MAD ran with D3 dispersion. The slab is Co48Si96, with its lowest 72 atoms held, in a cell of 1.49 nm² by 27.5 Å, with a dipole correction. Its k-mesh is 2×2 shifted for structures and 3×3 shifted for energies, which are extrapolated from a Gaussian smearing of 0.2 eV. Each energy had a search for lower electronic states. rev-vdW-DF2's also tested for a magnet, and the other methods have spin only where it found one. In a bond or a structure the slab's atoms are marked (s) and the layer's (l), and z is from the slab's highest atom under the layer alone. Atoms count as bonded within 1.22 times the sum of their covalent radii plus 0.1 Å, and hollows of different stacking aren't told apart. Wavenumbers are with the slab held still, so by the reduced mass the stretch of a bond to one of its atoms is too low, by up to about half where that atom is much the lighter. The layer is held still too, so the stretch of a heavy atom's bond to one of its light atoms can be several times too low. The layer's copies are spectators, and whatever the equation names is added to them. Every structure has that same count, which stay whole on the slab but are arranged anew, and its energy is taken against the layer alone, as its own search arranged it, which needn't be the lowest way. What is added can squeeze the spectators into the rest of a small cell, which can cost more than on a wide face at this coverage. Only a metal atom that is added, bare or in a complex, may bond to spectators, and not if one of its ligands is their like. Any other bond to one counts as another species, and so as another step. Whether such a layer would form, or last at a process's temperature, isn't tested here.", "the_layer_alone_in_rev-vdW-DF2": {"copies_by_their_bonds": {"N to 1 Co; N to 1 Si": 3, "N to 1 Co and 1 Si; N to 1 Si": 1}}, "known_errors": ["Against 9 binding energies of H, O and small molecules on Ru, Rh and Ir, derived from measurements, the mean absolute error was 0.33 eV (29% of the mean size) in rev-vdW-DF2, 0.49 (43%) in r²SCAN+rVV10, 0.33 (29%) in optB88-vdW and 0.29 (25%) in RPBE. In rev-vdW-DF2, all of them were too strong. RPBE's error is mostly that of NH₃ and two alkanes, which it binds too weakly or not at all. In rev-vdW-DF2, 7 differences between them of over 0.2 eV (0.61 on average) were 25% off, and 100% had the right sign. So rev-vdW-DF2 missed our pass mark (0.2 eV and 25%, with differences under 50% off and 85% right in sign). Trends between faces are barely tested. No measured case had a halogen, a precursor or a large ligand, or was on Mo or a compound.", "That check is of clean faces. Among spectators only two values were checked, water's binding among O on Ru and CO's barrier to burning among O on Rh (with 0.44 of a layer, against the measured 0.5), and the mean absolute error was 0.18 eV (20% of the mean size) in rev-vdW-DF2, 0.33 (37%) in r²SCAN+rVV10, 0.18 (21%) in optB88-vdW and 0.27 (30%) in RPBE. These are too few for a pass.", "A lower arrangement may exist. A fragment that is no step's reactant has seldom had such a start.", "Of 161 random states and tops on covered faces, a search twice as long from another seed found one lower by over 0.1 eV for 29 (18%), by 1.12 eV at most, and only a higher one for 25. It found one for 1 of the 2 that had none.", "In 14 random cases with no spin in the narrower cells, VASP's r²SCAN+rVV10 gave the saddles' heights over their two ends within 0.008 eV of this program's on average (1.0% of their mean size), and 0.04 eV at worst."], "search": "The learned potential PET-MAD relaxed 68 starts, and then 32 changes to the lowest. Some were set aside, as a spectator broke up (8 starts); it bonded to a spectator (2 starts). Another learned potential relaxed the lowest again. DFT relaxed 4 of the proposed structures.", "reaction": "0.5 H2(g) → H*", "its_energy_eV": {"covered": {"rev-vdW-DF2": -0.3, "r²SCAN+rVV10": -0.47, "optB88-vdW": -0.26, "RPBE": -0.15, "range": "0.32 eV, 108% of their mean size (0.21 eV without RPBE)", "signs": "agree"}, "clean": {"rev-vdW-DF2": -0.35, "r²SCAN+rVV10": -0.5, "optB88-vdW": -0.31, "RPBE": -0.27}}, "rise_from_the_clean_face_eV": {"rev-vdW-DF2": 0.05, "r²SCAN+rVV10": 0.03, "optB88-vdW": 0.05, "RPBE": 0.12, "range": "0.09 eV, of values near zero (0.02 eV without RPBE)", "signs": "too near zero to tell"}, "in_rev-vdW-DF2": {"bonded": "H to 1 Co and 1 Si", "bonded_on_the_clean_face": "H to 1 Co and 1 Si", "bonds_to_the_slab_Å": {"H1–Co(s)": [1.58], "H1–Si(s)": [1.77]}, "bader_charge_e": -0.38, "work_function_eV": {"the_layer_alone": 2.41, "with_it": 2.38}, "wavenumbers_cm-1": "549 716 1632", "to_the_nearest_spectators_Å": ["H1–H(l) 2.72", "H1–C(l) 2.77", "H1–C(l) 2.78"], "structure_Å": "H1 0.00 0.00 0.82; Co(s) 0.68 0.04 -0.61; Si(s) -1.51 -0.09 -0.11; H(l) 2.43 0.52 1.92; C(l) 0.48 -2.10 2.56; C(l) -1.38 1.79 2.44"}, "notes": ["Some of the clean face's values are from a cell of another width."], "run_times": ["a search for a fragment's layers with the learned potential PET-MAD (249 atoms): 7,604 s on 16 vCPUs (AMD EPYC).", "anneals by molecular dynamics, and relaxations with a learned potential, and not DFT (204 atoms): 134 s on one shared H100.", "relaxations with a learned potential, and not DFT, 2 runs (204 to 205 atoms): 2 s each on one shared H100.", "rev-vdW-DF2 relaxation of a slab in our DFT code, 9 runs (204 to 205 atoms): 163 to 642 s each on 16 vCPUs (AMD EPYC, Intel Xeon).", "rev-vdW-DF2 single point on a slab in our DFT code, with a search for lower electronic states, 4 runs (204 to 205 atoms): 333 to 492 s each on 32 vCPUs (AMD EPYC, Intel Xeon).", "a search for a fragment's poses with the learned potential PET-MAD (145 atoms): 85 s on 16 vCPUs (AMD EPYC).", "a search for a fragment's poses among spectators with the learned potential PET-MAD (205 atoms): 1,024 s on 16 vCPUs (Intel Xeon).", "r²SCAN+rVV10 single point on a slab in our DFT code, with a search for lower electronic states, 3 runs (204 to 205 atoms): 165 to 183 s each on 32 vCPUs (AMD EPYC).", "optB88-vdW single point on a slab in our DFT code, with a search for lower electronic states, 3 runs (204 to 205 atoms): 57 to 106 s each on 32 vCPUs (AMD EPYC, Intel Xeon).", "RPBE single point on a slab in our DFT code, with a search for lower electronic states, 3 runs (204 to 205 atoms): 39 to 52 s each on 32 vCPUs (AMD EPYC).", "rev-vdW-DF2 single point on a slab in our DFT code, with a search for lower electronic states, 2 runs (204 atoms): 98 to 108 s each on 16 vCPUs (Intel Xeon).", "rev-vdW-DF2 force constants of an adsorbate by finite differences in our DFT code (205 atoms): 347 s on 16 vCPUs (Intel Xeon)."]}